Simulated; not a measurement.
{"formula": "CsErZnSe3", "space_group": "Cmcm", "property": "point defect", "of": {"defect": "Er on Zn's site"}, "method": {"name": "r²SCAN+rVV10 supercell at one k-point, searched from several starting structures in PBEsol, corrected for its size, and set against HSE06's band edges, with the 4f electrons of Er held in the core, as many as Er³⁺ has", "program": "VASP 6.6.1, with our DFT code for the band edges and the permittivity, and pydefect 0.10.1 for the correction", "known_error": "This sort of defect wasn't checked systematically, but donors' levels deeper than 0.1 eV were 0.4 eV from measured ones on average, and anion vacancies' 0.6 eV; any level at which the 4f shell of Er gains or loses an electron is missing, and so is any charge that needs one; formation energies were 0.5 eV off for Schottky and Frenkel pairs, nearly all in halides, and a like calculation of neutral oxygen vacancies was 0.8 eV off."}, "notes": ["Charges from +1 to −1 were calculated, in a supercell of 48 atoms whose images lie 10.0 Å apart. There, at one mean-value k-point, away from Γ, VASP relaxed ten defect structures with PBEsol, and then, with r²SCAN+rVV10, the best at each charge that the defect held. A relaxation stops, often at its first step in the second functional, once it is predicted to gain under 4 meV more in the first or 8 meV in the second, and that gain is counted. One that runs out of steps may have up to 50 meV left. The size correction (after Kumagai and Oba) uses a static permittivity of 6.7 to 12.3 by axis.", "The remaining notes are on the crystal's structure and ground state.", "Er is calculated as trivalent, with its 4f electrons held in the core, so their moment and levels are left out. Its PAW file is pslibrary's, regenerated with an added f projector that was set by agreement with VASP.", "The gap in r²SCAN+rVV10 is usually too narrow, but the 4f levels that are left out, above all Pr's and Tb's, can really lie inside a wide gap, and make the real one narrower still."], "caution": "Some of these results are doubtful; see the notes after them.", "structure": {"cell": {"a": 4.092, "b": 15.799, "c": 10.8}, "sites": [["Cs", "4c", 0, 0.2587, 0.25], ["Er", "4a", 0, 0, 0], ["Zn", "4c", 0, 0.5407, 0.25], ["Se", "4c", 0, 0.946, 0.25], ["Se", "8f", 0, 0.3817, 0.5564]], "relaxed_in": "r²SCAN+rVV10", "starting_structure": "a measured one from the Crystallography Open Database"}, "values": {"host_band_gap_eV": 3.05, "stable_charges": [1, 0], "further_charges_may_be_stable": true, "transition_levels": [{"charges": "+1/0", "above_valence_band_eV": null, "below_conduction_band_eV": null}], "formation_energy_with_fermi_level_at_valence_band_top_eV": {"+1": -0.04, "0": null, "-1": 5.47}, "formation_energy_with_fermi_level_in_mid_gap_eV": 1.49, "growth_for_these_energies": {"favours_the_defect": "most", "chemical_potentials_from_elements_at_0_K_eV": {"Er": -2.81, "Zn": 0.0}, "in_equilibrium_with": ["elemental Zn", "solid CsErSe₂ (structure by analogy)", "solid CsEr₃Se₅ from the Materials Project"]}, "opposite_growth": {"chemical_potentials_from_elements_at_0_K_eV": {"Er": -5.73, "Zn": -1.59}, "in_equilibrium_with": ["solid ZnSe from the Materials Project", "solid Cs₂Se₅ from the Materials Project", "solid Cs₂Zn₃Se₄ (structure by analogy)"], "adds_to_formation_energy_eV": 1.33}, "unpaired_electrons_outside_4f_shells": {"+1": 0, "0": 1}}, "ground_state": {"method": "r²SCAN+rVV10", "program": "our DFT code", "energy_above_hull_meV_per_atom": 0, "magnetic_order_without_4f_moments": "none"}, "notes_on_the_results": {"notes": ["Aligned by the mean electrostatic potential, HSE06's valence-band top lies 0.29 eV below r²SCAN+rVV10's, and its conduction-band bottom 0.19 eV above r²SCAN+rVV10's, whose gap is 2.57 eV with the supercell's settings. The 4f electrons of Er are held in the core, so any band edge, level or trapping that they would bring is left out. Unless it is said below, a deep level stays put while those edges move, so its depth changes by that edge's shift.", "It isn't known whether the defect can turn negative.", "At a charge of +1, it has 4 Se at 2.63 to 2.66 Å, where Zn had 4 Se at 2.42 to 2.54 Å. At a charge of 0 the defect has the localised electron. 38% of its orbital is on one Er, with 44% in all on four more Er nearby. The first Er's 4 bonds to Se, of 2.63 to 2.66 Å, lengthen by 0.04 Å.", "The following capture's numbers are only for information, and aren't settled, since the energy of one of its two charges isn't. At a charge of 0 the defect can capture a hole from the valence-band top, which frees 2.35 eV. The atoms then move, by 2.7 amu^½ Å in mass-weighted distance, and give 0.37 eV to phonons, so the emission peaks at 1.98 eV. Of that relaxation, 0.17 eV is the correction for the cell's size, mostly for the ions' polarisation beyond it. The motion and its forces are only those within the cell. By the forces that set off that motion, the phonons' mean energy is 19 meV, and so the Huang–Rhys factor is 19. That makes the band 0.20 eV wide at half its height in the cold, and 0.33 eV at 300 K. The two states' parabolas cross 2.6 eV up, which is the classical barrier to capture without light. Any error in HSE06's gap passes into these energies.", "At a charge of 0 the electron is loosely trapped. In our tests such ones came out up to 1.1 eV deeper than in HSE06, so that charge's energy and levels aren't settled.", "These numbers aren't settled, and are only for information. With the Fermi level at the valence-band top, the formation energy came out at 2.31 eV at a charge of 0. A localised carrier's energy is from an orbital of the distorted cell without it, and moves with its band edge from r²SCAN to HSE06. Counted from the valence-band top, the runs put the level (+1/0) at 2.35 eV.", "With the Fermi level less than 0.04 eV above the valence-band top its energy is below zero, so it would form until it had pushed the Fermi level back.", "Only the nearest neighbours are listed, so longer bonds may be left out. HSE06 often makes so wide a gap too narrow, by a few tenths of an eV or, in the widest, by over 2 eV, so levels may lie further from one edge or both than is given, and one just inside the true gap may be missed. The edges' error also passes into the formation energies of charged states, and of those with a shallow or localised carrier."]}, "run_times": {"this_property": ["Our DFT code, r²SCAN single point, 2 runs (12 atoms): 16 s (48 k-points) and 25 s (120 k-points) on 4 vCPUs (Intel Xeon).", "Our DFT code, r²SCAN single point with band energies (12 atoms, 48 k-points, bands at 49 k-points): 9 s on 16 vCPUs (AMD EPYC).", "Our DFT code, r²SCAN single point with band energies (12 atoms, 48 k-points, bands at 8 k-points): 17 s on 4 vCPUs (Intel Xeon).", "Our DFT code, HSE06 single point with band energies (12 atoms, 48 k-points, bands at 1 k-point): 5.4 min on 16 vCPUs (Intel Xeon).", "Our DFT code, r²SCAN single point with band energies (12 atoms, 81 k-points, bands at 4 k-points): 59 s on 4 vCPUs (Intel Xeon).", "Our DFT code, r²SCAN DFPT Γ-point phonons, permittivity and Born charges with their ground state (12 atoms, 81 k-points, 768-point k-mesh for the field's response in a reduced basis): 32 min on 16 vCPUs (Intel Xeon).", "pydefect, finite-size charge corrections, 15 runs: 2 to 3 s each on 4 vCPUs (AMD EPYC), summing to 31 s.", "Its runs, timed or not, include those on the perfect crystal, and any on an element, but not those behind its hull of competing phases."]}}